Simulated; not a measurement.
{"formula": "NaAg3O2", "space_group": "Ibam", "property": "elastic stiffness", "method": {"name": "r²SCAN, from the stresses under strains of about 1% with the atoms relaxed, at 0 K", "program": "dft", "known_error": "In our tests of r²SCAN on semiconductors and insulators without moments, the bulk modulus was typically 6% from the measured one (167 crystals), and the shear modulus 4%, mostly too high (57)."}, "notes": ["The constants are the independent ones, in Voigt's notation, with x along a and y in the plane of a and b.", "The first three moduli are a polycrystal's, as Hill's means of Reuss's and Voigt's bounds, and they give the sound speeds and the Debye temperature. The hydrostatic bulk modulus is a single crystal's, in the limit of zero pressure. The minimum conductivity is Cahill's estimate of what vibrations alone would carry in the same solid fully disordered, at high temperature, and isn't the crystal's.", "An elastically stable crystal can still have unstable vibrations.", "The remaining notes are on the crystal's structure and ground state.", "r²SCAN puts Cu's and Ag's filled d levels too high, so such a compound's gap is typically 0.8 to 1.5 eV too narrow, and can close."], "values": {"bulk_modulus_GPa": 69.5, "shear_modulus_GPa": 15.7, "young_modulus_GPa": 43.8, "poisson_ratio": 0.39, "elastically_stable": true, "elastic_constants_GPa": {"C11": 76.5, "C12": 59.1, "C13": 51.2, "C22": 95.9, "C23": 65.0, "C33": 118, "C44": 18.7, "C55": 10.4, "C66": 14.8}, "density_g_per_cm3": 6.61, "hydrostatic_bulk_modulus_GPa": 67.8, "bulk_modulus_bounds_GPa": [67.8, 71.2], "shear_modulus_bounds_GPa": [15.0, 16.4], "universal_anisotropy_index": 0.55, "bulk_over_shear_modulus": 4.43, "young_moduli_along_x_y_z_GPa": [38.4, 42.5, 70.7], "linear_compressibilities_along_x_y_z_per_TPa": [8.73, 2.98, 3.05], "longitudinal_sound_speed_km_per_s": 3.7, "transverse_sound_speed_km_per_s": 1.54, "mean_sound_speed_km_per_s": 1.74, "debye_temperature_K": 207, "minimum_lattice_thermal_conductivity_W_per_m_K": 0.6}, "structure": {"cell": {"a": 6.115, "b": 10.451, "c": 5.953}, "sites": [["Na", "4a", 0, 0, 0.25], ["Ag", "4d", 0.5, 0, 0], ["Ag", "8e", 0.25, 0.25, 0.25], ["O", "8j", 0.2107, 0.1103, 0]], "relaxed_in": "r²SCAN", "starting_structure": "a measured one from the Crystallography Open Database"}, "ground_state": {"method": "r²SCAN", "program": "dft", "energy_above_hull_meV_per_atom": 0, "magnetic_order": "none"}, "run_times": {"this_property": ["r²SCAN relaxation in a fixed cell for the elastic constants, 7 runs (12 atoms, 256 k-points): from 13 s (1 step) to 36 s (4 steps) on 16 vCPUs (AMD EPYC), summing to 2.6 min."]}}